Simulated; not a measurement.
{"formula": "Sr2Ni4SnSb3", "space_group": "P-4m2", "property": "Mössbauer parameters", "of": {"nucleus": "119Sn"}, "method": {"name": "r²SCAN", "program": "dft", "known_error": "In our tests its isomer shifts missed 27 measured ones by 0.12 mm/s on average, and its splittings were typically a quarter off, and too large for tin(II)."}, "notes": ["The parameters are for atoms at rest. Velocities are for the γ ray of 23.87 keV. The splitting has the sign of eQVzz, for the excited level's tabulated quadrupole moment Q of −132 mb (Stone, IAEA, INDC(NDS)-0833, 2021).", "The isomer shift is against CaSnO₃ or SnO₂, from the density at the nucleus by a straight line that is fitted to the measured shifts of 27 sites. How well it ranks similar crystals hasn't been tested.", "Spin–orbit coupling is left out, which can move the gradients at and beside Sn and Sb. In our tests it moved some heavy elements' by next to nothing, and Bi's in Bi₂Se₃ by over half."], "structure": {"cell": {"a": 4.464, "c": 10.309}, "sites": [["Sr", "2g", 0, 0.5, 0.2414], ["Ni", "1a", 0, 0, 0], ["Ni", "1b", 0.5, 0.5, 0], ["Ni", "2g", 0, 0.5, 0.6266], ["Sn", "1c", 0.5, 0.5, 0.5], ["Sb", "1d", 0, 0, 0.5], ["Sb", "2g", 0, 0.5, 0.8761]], "relaxed_in": "r²SCAN", "starting_structure": "a calculated one from the Alexandria database"}, "values": {"sites": {"Sn": {"isomer_shift_mm_per_s": 1.91, "quadrupole_splitting_mm_per_s": 1.51, "Vzz_1e21_V_per_m2": -18.2, "asymmetry": 0, "Vzz_axis": "along c"}}}, "ground_state": {"method": "r²SCAN", "program": "dft", "energy_above_hull_meV_per_atom": 23, "magnetic_order": "none"}, "notes_on_the_results": {"notes": ["By Löwdin's projections, Sn's valence shell holds 1.43 s and 2.86 p electrons, of which the p orbital along the axis of Vzz holds 1.14 electrons, and the two across it 0.86 each on average. These counts move charge from anions to cations, so they compare only between sites with like neighbours, and to about 0.03 electron. In our tests such counts followed large changes of a gradient, but not always those of about 10%. In a few test crystals an s electron was worth about +3.6 mm/s of shift, and a p electron −0.4."]}, "run_times": {"this_property": ["r²SCAN single point with electric field gradients, 2 runs (10 atoms): 21 s (968 k-points) and 37 s (1,960 k-points) on 16 vCPUs (AMD EPYC).", "r²SCAN single point (10 atoms, 432 k-points): 61 s on 4 vCPUs (AMD EPYC).", "Together these used 20 vCPU-minutes."]}}